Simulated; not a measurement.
{"formula": "Ge", "space_group": "Fd-3m", "property": "a dopant's or impurity's charge states, levels and formation energy", "of": {"defect": "Al on Ge's site"}, "series": ["Guests on Ge's site in Ge (Fd-3m)", "Al on Ge's site in different crystals"], "results": {"r²SCAN": {"method": {"name": "r²SCAN supercell at one k-point, searched from several starting structures in PBEsol, corrected for its size, and set against HSE06's band edges, with the energies of the states that are stable or nearly so from a larger supercell of 128 atoms at four k-points", "program": "VASP 6.6.1 for the supercells and the alignment of the band edges, and our DFT code for the host's permittivities, gap in HSE06 and competing phases, with our own scripts for the search, the relaxations and the size correction", "known_error": "As it's run here, 23 levels of single acceptors were 0.20 eV from measured ones on average, or 48% of their mean depth, and mostly too deep. It gave no value for 1 more, which may be the harder ones. For impurities of all sorts it missed our pass mark in Ge, since it lacked over a fifth of the levels and it often mistook the change from one guest to another: 29 levels were 24% of the gap off on average, and mostly too high. The tests of the method as it's run here weren't blind: the calculation, and our rules for which values count, were refined after results on those cases had been seen, though nothing was fitted to them. With earlier builds and no larger supercell, a blind test missed our pass mark on 15 acceptors, whose depths were 0.20 eV from measured ones on average (75% of the mean depth), and mostly too large. Formation energies were checked only for 8 interstitial 3d metals in Si, and were 0.43 eV (16%) from measured ones on average, and mostly too low.", "formation_energies": "They are VASP's, all lowered by 0.03 eV, which is our DFT code's difference from it on single points at a charge of −1, each with its own elements. That is because VASP's PAW files here are lighter."}, "values": {"host_band_gap_in_HSE06_eV": 0.76, "stable_charges": [0, -1], "transition_levels": [{"charges": "0/-1", "rests_on": "a hydrogen-like model with r²SCAN's band mass", "above_valence_band_eV": 0.01, "below_conduction_band_eV": 0.75, "kind": "shallow acceptor"}], "formation_energy_with_fermi_level_at_valence_band_top_eV": {"0": 0.31, "-1": 0.32}, "formation_energy_with_fermi_level_in_mid_gap_eV": -0.06, "growth_for_these_energies": {"favours_the_defect": "most", "chemical_potentials_from_elements_at_0_K_eV": {"Al": 0.0, "Ge": 0.0}, "in_equilibrium_with": ["elemental Al"]}}, "bader_charges": {"method": "Bader's partition of r²SCAN's density in our DFT code, on VASP's structures and spins, in units of e. They are usually much smaller than formal charges.", "by_the_cell's_charge": {"−1": {"guest": 1.95, "atom_that_it_replaces": 0.0, "nearest_neighbours": [{"element": "Ge", "count": 4, "mean_charge": -0.51, "in_the_perfect_crystal": 0.0}]}}}, "second_code": {"method": "Our DFT code repeated the stable states in r²SCAN as single points on VASP's structures and spins, with its own PAW files and its own energies of the elements. It then searched each for a lower electronic state, with the spin free and the atoms held. The structures, the band edges, any change in a larger supercell and any hydrogen-like estimate are taken from the first calculation, so those aren't checked.", "formation_energy_from_the_elements_in_mid_gap": {"VASP_eV": -0.03, "dft_eV": -0.06}, "search_by_charge": {"−1": "It found no state more than 0.05 eV lower."}}}, "HSE06": {"method": {"name": "HSE06 supercell at one k-point, with the atoms relaxed from where r²SCAN left them after a search in PBEsol, and corrected for its size, with r²SCAN's changes of energy in a larger supercell of 128 atoms at four k-points", "program": "Our DFT code, after the semilocal runs in VASP 6.6.1, with our own scripts for the search, the relaxations and the size correction", "known_error": "As it's run here, 22 levels of single acceptors were 0.12 eV from measured ones on average, or 29% of their mean depth. It gave no value for 2 more, which may be the harder ones. For impurities of all sorts it missed our pass mark in Ge, since it lacked over a fifth of the levels and it often mistook the change from one guest to another: 30 levels were 24% of the gap off on average, and mostly too high. The tests of the method as it's run here weren't blind: the calculation, and our rules for which values count, were refined after results on those cases had been seen, though nothing was fitted to them."}, "values": {"host_band_gap_eV": 0.76, "stable_charges": [0, -1], "transition_levels": [{"charges": "0/-1", "rests_on": "a hydrogen-like model with r²SCAN's band mass", "above_valence_band_eV": 0.01, "below_conduction_band_eV": 0.75, "kind": "shallow acceptor"}]}}, "DD-RSH-CAM": {"method": {"name": "DD-RSH-CAM supercell at one k-point, with the atoms relaxed from where r²SCAN left them after a search in PBEsol, and corrected for its size, with r²SCAN's changes of energy in a larger supercell of 128 atoms at four k-points", "program": "Our DFT code, after the semilocal runs in VASP 6.6.1, with our own scripts for the search, the relaxations and the size correction", "known_error": "As it's run here, 20 levels of single acceptors were 0.53 eV from measured ones on average, or 122% of their mean depth, and mostly too deep. We count that as a miss. It gave no value for 4 more, which may be the harder ones. For impurities of all sorts it missed our pass mark in Ge, since it lacked over a fifth of the levels and it often mistook the change from one guest to another: 30 levels were 23% of the gap off on average, and mostly too high. The tests of the method as it's run here weren't blind: the calculation, and our rules for which values count, were refined after results on those cases had been seen, though nothing was fitted to them."}, "values": {"host_band_gap_eV": 0.71, "stable_charges": [0, -1], "transition_levels": [{"charges": "0/-1", "rests_on": "a hydrogen-like model with r²SCAN's band mass", "above_valence_band_eV": 0.01, "below_conduction_band_eV": 0.7, "kind": "shallow acceptor"}]}}}, "agreement": "The functionals r²SCAN, HSE06 and DD-RSH-CAM agree that this defect can turn negative (an acceptor level), and that it is stable at a charge of 0 and −1. A level counts here however deep it is, and needn't dope the crystal. The one level that can be compared is (0/−1): r²SCAN, HSE06 and DD-RSH-CAM make it shallow by the same hydrogen-like model, and differ by under 1% of the gap. These results aren't independent: the hybrids start from r²SCAN's structures and spins, or from each other's, and try no other charge, and r²SCAN takes HSE06's band edges.", "formation_energy_from_the_elements_in_mid_gap": {"about": "The guest comes from its element at 0 K, and any atom that it replaces returns to its own, so no compound limits their chemical potentials. The Fermi level is in the middle of HSE06's gap, and each method has its own lowest charge there. The elements have r²SCAN's structures and magnetic orders in each method, but for weak moments and moves worth under 0.05 eV, and any change that r²SCAN found in a larger supercell is added in each. Unless it's noted otherwise, the r²SCAN and rev-vdW-DF2 values are VASP's, shifted by our DFT code's difference from it on single points in r²SCAN. The HSE06 value comes from the same code and supercells as its levels, with no dispersion forces. The rev-vdW-DF2 value comes from single points in VASP on r²SCAN's structures and spins, at each charge within 0.5 eV of the lowest in r²SCAN. HSE06's and rev-vdW-DF2's formation energies haven't been checked against measurements.", "r²SCAN": {"program": "VASP, shifted towards our DFT code", "charge": -1, "energy_eV": -0.06}, "HSE06": {"program": "our DFT code", "charge": -1, "energy_eV": 0.02, "by_charge_with_fermi_level_at_valence_band_top_eV": {"−1": 0.4}}, "rev-vdW-DF2": {"program": "VASP, shifted towards our DFT code", "charge": -1, "energy_eV": -0.04}, "agreement": {"on_the_sign": "too near zero to tell", "spread_eV": 0.08}}, "explaining_quantities": {"about": "These are for the first supercell, and the charges that came out stable, except those whose energy is only an estimate. Each functional relaxes from the last one's structure, and stops once it's predicted to gain under 8 meV more (16 in r²SCAN, after its first step), so distances may be a few hundredths of an Å off its own minimum, or still the last one's. One k-point can split bonds that should be equal, by as much as 6% for a soft centre in a narrow gap, and so a splitting of that size doesn't show a real distortion. A guest's move off its site may be false too. Orbitals are Kohn–Sham ones at the supercell's one k-point, which misses the band edges, and count from that functional's own valence-band top with no correction for the cell's charge, so they aren't transition levels. The nearest atoms needn't all be bonded.", "host_band_edges_on_r²SCAN's_structure_with_the_mean_potentials_aligned": {"r²SCAN": {"valence_band_top_eV": 0.0, "conduction_band_bottom_eV": 0.39}, "HSE06": {"valence_band_top_eV": -0.14, "conduction_band_bottom_eV": 0.62}}, "host_static_permittivity_in_r²SCAN_principal_values": [17.6, 17.6, 17.6], "r²SCAN": {"moments_and_shares": "within VASP's atomic spheres", "nearest_atoms_of_the_replaced_atom_Å": {"Ge": [2.45, 2.45, 2.46, 2.46]}, "by_charge": {"-1": {"no_atom_moved_in_this_functional": true, "nearest_atoms_Å": {"Ge": [2.43, 2.43, 2.44, 2.44]}, "guest_off_its_site_Å": 0.03, "largest_move_of_a_host_atom_Å": 0.04, "the_cell's_moment_μB": 0, "highest_filled_orbital": {"eV": -0.13, "percent_on_the_guest": 1}, "lowest_empty_orbital": {"eV": 1.1, "percent_on_the_guest": 0}}}}, "HSE06": {"moments_and_shares": "Hirshfeld's and Voronoi's, in our DFT code", "nearest_atoms_of_the_replaced_atom_Å": {"Ge": [2.45, 2.45, 2.46, 2.46]}, "by_charge": {"-1": {"no_atom_moved_in_this_functional": true, "nearest_atoms_Å": {"Ge": [2.43, 2.43, 2.44, 2.44]}, "guest_off_its_site_Å": 0.03, "largest_move_of_a_host_atom_Å": 0.04, "the_cell's_moment_μB": 0, "highest_filled_orbital": {"eV": -0.21, "percent_on_the_guest": 3}, "lowest_empty_orbital": {"eV": 1.47, "percent_on_the_guest": 0}}}}, "DD-RSH-CAM": {"moments_and_shares": "Hirshfeld's and Voronoi's, in our DFT code", "nearest_atoms_of_the_replaced_atom_Å": {"Ge": [2.45, 2.45, 2.46, 2.46]}, "by_charge": {"-1": {"no_atom_moved_in_this_functional": true, "nearest_atoms_Å": {"Ge": [2.43, 2.43, 2.44, 2.44]}, "guest_off_its_site_Å": 0.03, "largest_move_of_a_host_atom_Å": 0.04, "the_cell's_moment_μB": 0, "highest_filled_orbital": {"eV": -0.17, "percent_on_the_guest": 3}, "lowest_empty_orbital": {"eV": 1.33, "percent_on_the_guest": 1}}}}}, "structure": {"host": {"relaxed_in": "r²SCAN", "relaxed_by": "our DFT code", "origin_choice": 2, "cell": {"a": 5.676}, "sites": [["Ge", "8a", 0.125, 0.125, 0.125]], "starting_structure": "a measured one from the Crystallography Open Database"}, "defect_in_r²SCAN": {"supercell_vectors_Å": [[8.515, -8.515, 0.0], [8.515, 0.0, 8.515], [0.0, -8.515, 8.515]], "the_16_nearest_atoms_from_the_guest_by_charge_Å": {"-1": [["Ge", -1.42, 1.43, 1.37], ["Ge", 1.43, -1.42, 1.37], ["Ge", 1.39, 1.39, -1.44], ["Ge", -1.39, -1.39, -1.45], ["Ge", 0.03, -2.83, 2.8], ["Ge", -2.83, 0.03, 2.8], ["Ge", 2.84, -0.02, 2.81], ["Ge", -0.02, 2.84, 2.81], ["Ge", -2.83, -2.82, -0.06], ["Ge", 2.83, 2.83, -0.06], ["Ge", 2.84, -2.84, -0.02], ["Ge", -2.84, 2.84, -0.02], ["Ge", -2.83, -0.02, -2.86], ["Ge", -0.01, -2.83, -2.86], ["Ge", 0.02, 2.83, -2.86], ["Ge", 2.83, 0.02, -2.86]]}}}, "notes": {"on all the methods": ["Charges from +1 to −1 were calculated, in a supercell of 54 atoms whose images lie 12.0 Å apart. There, at one mean-value k-point, away from Γ, VASP relaxed twelve defect structures with PBEsol, and then, with r²SCAN, the best at each charge that the defect held. A relaxation stops, often at its first step in the second functional, once it is predicted to gain under 4 meV more in the first or 8 meV in the second (16 after its first step), and that gain is counted. One that runs out of steps may have up to 50 meV left. The size correction (after Kumagai and Oba) uses a static permittivity of 17.6. Across a direct gap of only 0.35 eV that permittivity may be too large, and so the correction too small. Of the structures in PBEsol, 4 began from random distortions, at a charge of −1. Where PBEsol left other forms near the best there, the lowest few were relaxed in r²SCAN too. That stage found no clearly lower state that is counted.", "At a charge of −1, it has 4 Ge at 2.44 Å, where Ge had 4 Ge at 2.46 Å.", "Only the nearest neighbours are listed, so longer bonds may be left out.", "Every value leaves out spin–orbit coupling, which in r²SCAN narrows the host's gap by 0.09 eV (26%).", "The host was relaxed with its symmetry kept. On a coarser k-mesh that both codes took, VASP's gap with the supercell's PAW files differs from our DFT code's in HSE06 by −0.033 eV (−4.3%), and in DD-RSH-CAM by −0.028 eV (−4.0%).", "DD-RSH-CAM's share of exact exchange comes from the electronic permittivity in r²SCAN, and wasn't made self-consistent. Fitted to the screening in the random-phase approximation on r²SCAN's bands, its inverse range is 1.20 Å⁻¹.", "On r²SCAN's lattice Ge's conduction-band bottom lies at Γ in r²SCAN, and in HSE06 the valleys at Γ and L are level to within 0.01 eV. A shallow donor's estimate takes the mass at Γ, which is much lighter, so it is too shallow.", "The search can still miss a lower structure. In 91 settled defects of a random sample, twelve further random starting structures at each charge that they held lowered the least energy at some Fermi level by over 0.1 eV in 11, in r²SCAN's first supercell. The median of those falls was 0.4 eV (17% of the gap), and the largest 1.9 eV. Counting unstable charges too, 27 of 424 states fell by over 0.1 eV. This record's values include no such further random structures.", "To scale any error here, 0.1 eV is 13% of this crystal's gap in HSE06. The tests and other runs of ours that the methods' notes cite mostly used earlier builds of the programs."], "on r²SCAN": ["Aligned by the mean electrostatic potential, HSE06's valence-band top lies 0.14 eV below r²SCAN's, and its conduction-band bottom 0.23 eV above r²SCAN's, whose gap is 0.39 eV with the supercell's settings. Unless it is said below, a deep level stays put while those edges move, so its depth changes by that edge's shift.", "With r²SCAN, VASP also relaxed the states that are stable or nearly so in a larger supercell, of 128 atoms whose images lie 16.1 Å apart, and corrected them likewise. That changed their energies by −0.01 eV at −1. In that cell they and the perfect crystal were last relaxed with four k-points in place of one, which by itself changed their energies by up to 0.01 eV. The results include those changes, while the structures are the first cell's. Any other charge takes the change of the nearest one that was repeated. Counting from the valence-band top, the first cell alone gave (0/−1) shallow, about 0.012 eV from the valence-band top by a hydrogen-like model.", "The level (0/−1) is shallow: no deeper state of its hole was found by a search that began in PBEsol, and a hydrogen-like model with a calculated band mass of 0.27 free-electron masses binds it by roughly 0.012 eV.", "With the Fermi level less than 0.44 eV below the conduction-band bottom its energy is below zero, so it would form until it had pushed the Fermi level back.", "The chemical potentials rest on energies at 0 K in r²SCAN, by our DFT code, of the elements, the host and any competing phases, each relaxed within its symmetry and searched for lower magnetic states in small cells. Those phases were picked from lists of known and predicted crystals by earlier calculations and learned potentials' estimates, so one may have been missed. Unmeasured cells that seem to be only the host with a little of the guest weren't counted."], "on HSE06": ["Our DFT code then relaxed the perfect cell and two of the defect's structures in HSE06, on the same lattice. The perfect cell's atoms hardly moved. The valence-band top is the perfect cell's highest level, moved by HSE06's step from its k-point to the true top, and the gap of 0.8 eV is HSE06's by our DFT code.", "At each structure's end our DFT code searched for a lower electronic state, with the net spin free. The atoms were held in that search, so it can miss a state that is lower only once they have moved. For the states that count it found none more than 0.03 eV lower.", "With r²SCAN, VASP also relaxed the states that are stable or nearly so in a larger supercell, of 128 atoms whose images lie 16.1 Å apart, and corrected them likewise. That changed their energies by −0.01 eV at −1. In that cell they and the perfect crystal were last relaxed with four k-points in place of one, which by itself changed their energies by up to 0.01 eV. HSE06 wasn't run in that cell, and its energies at those charges are given the same changes. Any other charge takes the change of the nearest one that was repeated.", "As the Fermi level rises through the gap, the defect's charge goes from 0 to −1. (0/−1) is shallow: no deeper state of its hole was found, and a hydrogen-like model with a calculated band mass of 0.27 free-electron masses binds it by roughly 0.012 eV. No positive state was found to be stable in the gap.", "Counting from the valence-band top, the study from r²SCAN's energies, in the same gap, has (0/−1) shallow, about 0.012 eV from the valence-band top by a hydrogen-like model.", "In HSE06 some of the charge is in a band at a charge of 0, so that state is left out.", "The defect's own relaxation in HSE06 gained 0.00 eV at −1.", "These further numbers aren't settled. A state at a charge of 0 isn't counted, since some of the charge is in a band. If it is counted, then by HSE06's own states, at 0 and −1, (0/−1) lies 0.01 eV above the valence-band top. The energy of so spread a hole depends on the cell. At its one k-point, the perfect crystal's highest filled level lies 0.30 eV below the valence-band top, and the hole gains up to 0.11 eV by exchange with itself.", "A shallow level's depth isn't the hybrid's own, since the model takes the mass and permittivity that the study in r²SCAN used."], "on DD-RSH-CAM": ["Our DFT code then relaxed the perfect cell and two of the defect's structures in DD-RSH-CAM, on the same lattice. The perfect cell's atoms hardly moved. The valence-band top is the perfect cell's highest level, moved by DD-RSH-CAM's step from its k-point to the true top, and the gap of 0.7 eV is DD-RSH-CAM's by our DFT code. DD-RSH-CAM's share of exact exchange falls from 100% at short range to 6% at long range, which is the inverse of the crystal's electronic permittivity, and is half way between at 0.4 Å.", "At each structure's end our DFT code searched for a lower electronic state, with the net spin free. The atoms were held in that search, so it can miss a state that is lower only once they have moved. For the states that count it found none more than 0.03 eV lower.", "With r²SCAN, VASP also relaxed the states that are stable or nearly so in a larger supercell, of 128 atoms whose images lie 16.1 Å apart, and corrected them likewise. That changed their energies by −0.01 eV at −1. In that cell they and the perfect crystal were last relaxed with four k-points in place of one, which by itself changed their energies by up to 0.01 eV. DD-RSH-CAM wasn't run in that cell, and its energies at those charges are given the same changes. Any other charge takes the change of the nearest one that was repeated.", "As the Fermi level rises through the gap, the defect's charge goes from 0 to −1. (0/−1) is shallow: no deeper state of its hole was found, and a hydrogen-like model with a calculated band mass of 0.27 free-electron masses binds it by roughly 0.012 eV. No positive state was found to be stable in the gap.", "Counting from the valence-band top, the study from r²SCAN's energies, in HSE06's gap of 0.8 eV, has (0/−1) shallow, about 0.012 eV from the valence-band top by a hydrogen-like model.", "In DD-RSH-CAM some of the charge is in a band at a charge of 0, so that state is left out.", "The defect's own relaxation in DD-RSH-CAM gained 0.00 eV at −1.", "These further numbers aren't settled. A state at a charge of 0 isn't counted, since some of the charge is in a band. If it is counted, then by DD-RSH-CAM's own states, at 0 and −1, (0/−1) lies 0.05 eV above the valence-band top. The energy of so spread a hole depends on the cell. At its one k-point, the perfect crystal's highest filled level lies 0.26 eV below the valence-band top, and the hole gains up to 0.10 eV by exchange with itself.", "A shallow level's depth isn't the hybrid's own, since the model takes the mass and permittivity that the study in r²SCAN used."]}, "run_times": ["HSE06 single point, with a search for lower states, in our DFT code (54 atoms): 10 s on one H200.", "HSE06 relaxation, with a search for lower states, in our DFT code, 2 runs (54 atoms): 10 to 12 s each on one H200.", "HSE06 band edges of the host in our DFT code (2 atoms): 6 s on 16 vCPUs (AMD EPYC).", "HSE06 relaxation, with a search for lower states, in our DFT code (54 atoms): 16 s on one H100.", "DD-RSH-CAM single point, with a search for lower states, in our DFT code (54 atoms): 21 s on one H200.", "DD-RSH-CAM relaxation, with a search for lower states, in our DFT code, 2 runs (54 atoms): 12 to 24 s each on one H200.", "DD-RSH-CAM band edges of the host in our DFT code (2 atoms): 5 s on 16 vCPUs (AMD EPYC).", "DD-RSH-CAM relaxation, with a search for lower states, in our DFT code (54 atoms): 24 s on one H100.", "HSE06 single point of a reference in our DFT code, 2 runs (1 to 2 atoms): 11 to 16 s each on 8 vCPUs (AMD EPYC).", "r²SCAN single point, with a search for lower states, in our DFT code, 2 runs (54 atoms): 26 to 119 s each on 8 vCPUs (AMD EPYC, Intel Xeon).", "r²SCAN single point of a reference in our DFT code, 2 runs (1 to 2 atoms): 4 to 7 s each on 8 vCPUs (AMD EPYC, Intel Xeon)."]}